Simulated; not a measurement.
{"formula": "MgNi2In2", "space_group": "P-3m1", "property": "relaxed structure and formation energy", "method": {"name": "r²SCAN", "program": "dft", "known_error": "On alloys and other crystals with few anions or none in our tests, it missed measured formation enthalpies by 0.05 eV per atom and volumes by 1.5% on average. Its competing phases and elements may have used any of our builds. Put on one zero, their energies agreed within 0.13 meV per atom in nine of ten, but about one magnetic run in fifty ended in another state."}, "notes": ["A learned potential took the relaxation's first steps, and DFT finished it. No distortion of lower symmetry was looked for, except any that an order of spins or orbitals brings, so the crystal may be unstable against one.", "The hull is built from a list of measured and predicted phases of these elements, in the same method. Most of those were relaxed by a learned potential and then loosely by DFT, which in a few left the potential's cell as it was.", "In our tests the cohesive energies of 22 transition metals missed by 0.4 eV per atom on average, and a compound carries its elements' errors in proportion.", "The states at the Fermi level are averaged over about 0.1 eV.", "The formation energy is relative to hcp Mg, ferromagnetic fcc Ni and tetragonal In."], "caution": "Some of these results are doubtful; see the notes after them.", "values": {"formation_energy_eV_per_atom": -0.215, "energy_above_hull_meV_per_atom": 4, "cohesive_energy_eV_per_atom": 3.38, "band_gap_eV": 0.0, "states_at_fermi_level_per_eV_per_atom": 0.42, "unenhanced_sommerfeld_coefficient_mJ_per_K2_per_mol_of_atoms": 0.99, "density_g_per_cm3": 7.23, "volume_Å3_per_atom": 17.06, "magnetic_order": "none", "dimensions_of_bonding": 3, "is_polar": false, "nearest_neighbours_Å": {"Ni–In": 2.56, "Mg–Ni": 2.62}, "neighbours": {"Mg": "6 Ni at 2.62 Å and 6 In at 3.09 Å", "Ni": "5 In (1 at 2.56, 1 at 2.67 and 3 at 2.72 Å), 3 Mg at 2.62 Å and 3 Ni at 2.92 Å", "In": "5 Ni (1 at 2.56, 1 at 2.67 and 3 at 2.72 Å), 3 In at 2.98 Å and 3 Mg at 3.09 Å"}, "lowest_mixture_of_other_formulas": [{"formula": "MgNiIn", "space_group": "Fddd", "share_of_atoms": 0.6, "formation_energy_eV_per_atom": -0.218, "structure_is_from": "Alexandria"}, {"formula": "NiIn", "space_group": "P6/mmm", "share_of_atoms": 0.4, "formation_energy_eV_per_atom": -0.222, "structure_is_from": "the Materials Project"}], "energy_above_that_mixture_meV_per_atom": 4}, "structure": {"cell": {"a": 4.34, "c": 5.229}, "sites": [["Mg", "1a", 0, 0, 0], ["Ni", "2d", "1/3", "2/3", 0.1436], ["In", "2d", "1/3", "2/3", 0.6535]], "relaxed_in": "r²SCAN", "before_relaxation": {"source": "a guess, made by putting other elements into another crystal's structure, and relaxing or resizing it with learned potentials", "space_group": "P-3m1", "cell": {"a": 4.333, "c": 5.244}, "sites": [["Mg", "1a", 0, 0, 0], ["Ni", "2d", "1/3", "2/3", 0.1419], ["In", "2d", "1/3", "2/3", 0.6519]]}}, "notes_on_the_results": {"notes": ["Learned potentials relaxed some other structures of this formula and put them higher, and DFT didn't calculate them, so one may still be lower. The nearest is in space group Pmmn, and is estimated to lie about 35 meV per atom higher.", "The relaxed crystal is itself among the listed phases, one built by analogy with a form of MgPd₂In₂.", "No lower state came from starting with parallel spins."]}, "run_times": {"relaxation_and_ground_state": ["The learned potential PET-OMat, first guess at the structure, which DFT may not use (5 atoms): 9 s on 4 vCPUs (AMD EPYC).", "r²SCAN single point, 5 runs (5 atoms): from 6 s (448 k-points, light settings) to 10 s (1,152 k-points) on 4 vCPUs (AMD EPYC), summing to 41 s.", "r²SCAN relaxation (5 atoms, 525 k-points, 5 steps): 11 s on 4 vCPUs (AMD EPYC).", "r²SCAN relaxation (5 atoms, 1,152 k-points, 4 steps): 9 s on 16 vCPUs (AMD EPYC).", "r²SCAN single point with band energies (5 atoms, 486 k-points, bands at 250 k-points): 13 s on 4 vCPUs (AMD EPYC).", "Together these used 7.3 vCPU-minutes."]}}